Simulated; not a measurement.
{"material": "Pt₇Cu on ZnO(10-10)", "family": "contacts to zinc oxide and gallium oxide", "design": {"semiconductor": "ZnO", "face": "(10-10)", "contact": "Pt7Cu"}, "name": "Pt₇Cu on ZnO(10-10)", "semiconductor": "ZnO", "semiconductor_face": "(10-10)", "contact": "Pt7Cu", "contact_structure": "relaxed from COD 9017665", "contact_space_group": "Fm-3m", "spin": "none, so any magnetic order is left out", "terminating_element": null, "segregated_element": null, "method": "Periodic cells of alternating semiconductor and contact, each with two interfaces and its own orientation of the contact, which takes the strain. The learned potential PET-MAD chose each cell's endings and arrangement. Our DFT code then relaxed all but the semiconductor's middle in r²SCAN (PAW, 480 eV). A barrier joins r²SCAN's Fermi level to the bulk's HSE06 band edges through the electrostatic potential in that middle, with spin–orbit coupling in the valence edge. It and the interface energy are means of the cell's two interfaces. The interface energy is against the bulk semiconductor and the strained contact, whose strain energy is the learned potential's, at the chemical potentials given, which are in the middle of any range that is left free, and against the pure element for any added atoms. That with no reservoir has each cell at the potentials that favour it least, of those that the two crystals allow. A relaxation has settled once its forces are under 0.12 eV/Å and the next step promises under 0.03 eV, or once they are under 0.35 eV/Å and two steps have gained under 0.03 eV.", "check_against_measurements": {"summary": "This method failed its comparison with measurements on such contacts. Against published electron barriers of 28 contacts on ZnO and β-Ga₂O₃, it was 0.57 eV off (root mean square), and 0.28 eV too low on average. The difference between two contacts was 0.75 eV off, which is worse than the 0.25 eV of predicting none, as it makes barriers vary with the metal far more than measured ones do. Compounds and interface energies are unchecked. That comparison came before the search was made to favour stoichiometric faces, and a rerun of most of its cases was still worse than predicting none. The calculated gaps of ZnO and β-Ga₂O₃ are only 2.50 and 4.19 eV, against a measured 3.35 (as quoted in Allen's thesis, University of Canterbury, 2008) and 4.88 (as quoted by Mock et al., Physical Review B 96, 245205, 2017), so hole barriers are probably too low. So these values are this method's, and aren't known to be a real contact's.", "properties": {}}, "notes": ["with one cell, the barrier is that of the arrangement found, and another search could give a different one", "every interface is clean and at 0 K; the search lets the outer 3 to 4 Å of each crystal mix, which for a reactive metal can take up most or all of the contact, as that may be only 11 Å thick", "the search is short and can miss the lowest arrangement, and the barriers have no image lowering or band bending", "the k-mesh is shifted to leave out the zone's centre, so states at a band's very edge aren't sampled; a negative barrier means that the Fermi level lies in the band, and its size is rough", "VASP supplied the band edges' small steps from the k-mesh to the true extrema, and the spin–orbit shift", "in choosing the cells, any more or less O than a stoichiometric face has was priced at whichever end of the semiconductor's range of chemical potentials favours it least"], "electron_barrier_eV": 0.49, "hole_barrier_eV": 2.01, "hse06_band_gap_eV": 2.5, "interface_energy_J_per_m2": 1.59, "interface_energy_with_no_reservoir_J_per_m2": 1.66, "values_are": "means over the cells", "cells_without_a_result": 0, "barrier_standard_error_eV": 0.27, "barrier_standard_error_is": "from the 0.27 eV by which such a contact's cells usually scatter", "chemical_potentials_against_the_elements_eV": {"Zn": -1.64, "O": -1.64, "Pt": -0.05, "Cu": -0.36}, "cells": [{"contact_face": "(111)", "contact_strains_percent": [1.6, -5.3], "area_angstrom2": 50.8, "formula": "Cu6O48Pt50Zn48", "electron_barrier_eV": 0.49, "hole_barrier_eV": 2.01, "interface_energy_J_per_m2": 1.59, "k_mesh": [6, 4, 1], "largest_force_eV_per_angstrom": 0.059, "relaxation_settled": true, "thickest_mixed_layer_angstrom": 0.0, "contact_atoms": 56, "contact_atoms_over_3.6_angstrom_from_the_semiconductors": 40, "structure_from_the_learned_potential": {"lattice_angstrom": [[0.0, 5.226, 0.0], [-9.716, 0.0, 0.0], [3.837, 1.444, 38.894]], "species": ["Pt", "Cu", "Pt", "Pt", "Cu", "Pt", "Pt", "Pt", "Pt", "Pt", "Pt", "Pt", "Pt", "Pt", "Pt", "Pt", "O", "O", "Zn", "O", "Zn", "Zn", "Zn", "O", "Zn", "O", "Zn", "O", "O", "Zn", "O", "O", "Zn", "Zn", "Zn", "Zn", "O", "O", "O", "Zn", "Zn", "O", "Zn", "O", "Zn", "O", "Zn", "O", "Zn", "O", "Zn", "O", "Zn", "O", "Zn", "O", "Zn", "O", "Zn", "O", "Zn", "O", "Zn", "O", "Zn", "O", "Zn", "O", "Zn", "O", "Zn", "O", "Zn", "O", "Zn", "O", "Zn", "O", "Zn", "O", "Zn", "O", "Zn", "O", "Zn", "O", "Zn", "O", "Zn", "Zn", "Zn", "O", "O", "O", "Zn", "Zn", "O", "O", "Zn", "O", "Zn", "O", "O", "Zn", "O", "Zn", "Zn", "O", "O", "Zn", "Zn", "O", "Pt", "Pt", "Pt", "Pt", "Pt", "Pt", "Pt", "Pt", "Pt", "Pt", "Pt", "Cu", "Pt", "Cu", "Pt", "Pt", "Pt", "Pt", "Pt", "Pt", "Pt", "Pt", "Pt", "Pt", "Cu", "Cu", "Pt", "Pt", "Pt", "Pt", "Pt", "Pt", "Pt", "Pt", "Pt", "Pt", "Pt", "Pt", "Pt", "Pt"], "cartesian_positions_angstrom": [[-3.827, 3.659, -14.966], [-3.843, 1.031, -14.929], [-1.406, 2.359, -14.867], [-1.355, 4.96, -14.842], [-8.697, 3.739, -14.832], [-6.269, 4.964, -14.82], [-6.24, 2.369, -14.838], [-8.668, 1.196, -14.735], [-8.114, 4.919, -12.613], [-3.29, 2.299, -12.67], [-3.28, 4.947, -12.57], [-5.666, 1.015, -12.517], [-0.833, 1.003, -12.492], [-5.65, 3.607, -12.449], [-0.961, 3.603, -12.429], [-8.171, 2.333, -12.294], [-8.099, 3.143, -10.256], [-4.964, 3.343, -10.272], [-4.843, 0.084, -10.24], [-1.509, 3.352, -10.252], [-1.641, 0.096, -10.222], [-8.103, 5.162, -10.133], [-3.24, 2.707, -9.531], [-3.246, 0.734, -9.319], [-6.476, 2.577, -9.314], [-6.487, 0.61, -9.277], [-9.713, 2.58, -9.301], [-9.708, 0.614, -9.263], [-3.24, 3.265, -7.577], [-3.242, 5.242, -7.466], [-6.481, 3.23, -7.456], [-9.713, 3.232, -7.445], [-6.47, 5.204, -7.406], [-0.01, 5.205, -7.395], [-4.823, 2.625, -6.568], [-1.658, 2.626, -6.565], [-4.847, 0.642, -6.525], [-1.637, 0.643, -6.524], [-8.095, 0.621, -6.512], [-8.094, 2.598, -6.519], [-4.856, 0.004, -4.661], [-4.854, 3.247, -4.687], [-1.622, 0.004, -4.66], [-1.624, 3.247, -4.685], [-8.097, -0.002, -4.647], [-8.096, 3.247, -4.659], [-6.478, 2.62, -3.74], [-6.478, 0.64, -3.74], [-3.239, 2.62, -3.74], [-3.239, 0.64, -3.74], [0.0, 2.62, -3.74], [0.0, 0.64, -3.74], [-3.239, 0.008, -1.87], [-3.239, 3.253, -1.87], [0.0, 0.008, -1.87], [0.0, 3.253, -1.87], [-6.478, 0.008, -1.87], [-6.478, 3.253, -1.87], [-4.858, 2.62, -0.935], [-4.858, 0.64, -0.935], [-1.619, 2.62, -0.935], [-1.619, 0.64, -0.935], [-8.097, 2.62, -0.935], [-8.097, 0.64, -0.935], [-1.619, 0.008, 0.935], [-1.619, 3.253, 0.935], [-8.097, 0.008, 0.935], [-8.097, 3.253, 0.935], [-4.858, 0.008, 0.935], [-4.858, 3.253, 0.935], [-3.239, 2.62, 1.87], [-3.239, 0.64, 1.87], [0.0, 2.62, 1.87], [0.0, 0.64, 1.87], [-6.478, 2.62, 1.87], [-6.478, 0.64, 1.87], [0.0, 0.008, 3.74], [0.0, 3.253, 3.74], [-6.478, 0.008, 3.74], [-6.478, 3.253, 3.74], [-3.239, 0.008, 3.74], [-3.239, 3.253, 3.74], [-1.619, 2.614, 4.652], [-1.619, 0.636, 4.66], [-8.095, 2.619, 4.663], [-8.093, 0.636, 4.684], [-4.86, 2.619, 4.662], [-4.863, 0.637, 4.681], [-1.615, 5.214, 6.52], [-4.896, 5.243, 6.557], [-8.064, 5.24, 6.561], [-8.087, 3.258, 6.527], [-4.872, 3.26, 6.526], [-1.615, 3.238, 6.518], [-3.247, 2.602, 7.409], [-9.707, 2.596, 7.418], [-3.238, 0.626, 7.438], [-9.716, 0.619, 7.458], [-6.478, 2.638, 7.468], [-6.48, 0.659, 7.563], [-3.248, 5.201, 9.287], [-3.228, 3.236, 9.276], [-0.006, 3.22, 9.291], [-9.693, 5.189, 9.314], [-6.486, 3.357, 9.316], [-6.485, 0.104, 9.503], [-1.62, 2.56, 10.17], [-4.764, 0.775, 10.227], [-1.62, 0.519, 10.222], [-4.88, 2.752, 10.245], [-8.078, 2.713, 10.264], [-8.185, 0.735, 10.281], [-1.662, 4.973, 12.242], [-4.177, 0.911, 12.343], [-8.941, 0.989, 12.439], [-6.541, 2.308, 12.542], [-8.935, 3.625, 12.56], [-4.119, 3.554, 12.575], [-6.562, 4.907, 12.651], [-1.743, 2.345, 12.654], [-3.143, 5.202, 14.679], [-0.822, 3.791, 14.771], [-0.614, 1.158, 14.773], [-8.028, 5.079, 14.865], [-5.56, 1.179, 14.874], [-3.202, 2.541, 14.864], [-8.01, 2.481, 14.904], [-5.599, 3.794, 14.93], [-4.742, 2.534, 17.164], [-9.614, 5.128, 17.09], [-7.17, 1.211, 17.17], [-2.331, 3.851, 17.088], [-7.184, 3.824, 17.184], [-2.31, 1.233, 17.06], [-4.723, 5.15, 17.159], [-9.626, 2.518, 17.127], [-6.351, 2.517, 19.481], [-1.518, 5.129, 19.376], [-6.359, 5.126, 19.459], [-1.517, 2.504, 19.403], [-3.944, 1.228, 19.458], [-8.805, 3.826, 19.41], [-3.92, 3.842, 19.45], [-8.79, 1.212, 19.427], [-3.145, 5.137, 21.754], [-7.999, 2.513, 21.733], [-5.561, 3.834, 21.788], [-0.728, 1.206, 21.695], [-5.564, 1.226, 21.786], [-0.727, 3.818, 21.666], [-3.149, 2.522, 21.764], [-7.993, 5.128, 21.711]]}, "structure_relaxed_in_r2scan": {"lattice_angstrom": [[0.0, 5.226, 0.0], [-9.716, 0.0, 0.0], [3.986, 1.4, 38.87]], "species": ["Pt", "Cu", "Pt", "Pt", "Cu", "Pt", "Pt", "Pt", "Pt", "Pt", "Pt", "Pt", "Pt", "Pt", "Pt", "Pt", "O", "O", "Zn", "O", "Zn", "Zn", "Zn", "O", "Zn", "O", "Zn", "O", "O", "Zn", "O", "O", "Zn", "Zn", "Zn", "Zn", "O", "O", "O", "Zn", "Zn", "O", "Zn", "O", "Zn", "O", "Zn", "O", "Zn", "O", "Zn", "O", "Zn", "O", "Zn", "O", "Zn", "O", "Zn", "O", "Zn", "O", "Zn", "O", "Zn", "O", "Zn", "O", "Zn", "O", "Zn", "O", "Zn", "O", "Zn", "O", "Zn", "O", "Zn", "O", "Zn", "O", "Zn", "O", "Zn", "O", "Zn", "O", "Zn", "Zn", "Zn", "O", "O", "O", "Zn", "Zn", "O", "O", "Zn", "O", "Zn", "O", "O", "Zn", "O", "Zn", "Zn", "O", "O", "Zn", "Zn", "O", "Pt", "Pt", "Pt", "Pt", "Pt", "Pt", "Pt", "Pt", "Pt", "Pt", "Pt", "Cu", "Pt", "Cu", "Pt", "Pt", "Pt", "Pt", "Pt", "Pt", "Pt", "Pt", "Pt", "Pt", "Cu", "Cu", "Pt", "Pt", "Pt", "Pt", "Pt", "Pt", "Pt", "Pt", "Pt", "Pt", "Pt", "Pt", "Pt", "Pt"], "cartesian_positions_angstrom": [[-3.886, 3.69, -14.925], [-3.896, 1.072, -14.903], [-1.445, 2.392, -14.854], [-1.431, 5.002, -14.857], [-8.763, 3.758, -14.802], [-6.316, 5.015, -14.848], [-6.317, 2.42, -14.798], [-8.728, 1.197, -14.763], [-8.015, 4.999, -12.625], [-3.232, 2.323, -12.655], [-3.195, 4.971, -12.582], [-5.567, 1.007, -12.561], [-0.739, 0.984, -12.496], [-5.608, 3.592, -12.417], [-0.903, 3.586, -12.442], [-8.123, 2.404, -12.324], [-8.1, 3.119, -10.262], [-4.961, 3.366, -10.243], [-4.842, 0.107, -10.27], [-1.511, 3.369, -10.206], [-1.626, 0.106, -10.257], [-8.111, 5.138, -10.144], [-3.234, 2.719, -9.518], [-3.241, 0.74, -9.326], [-6.473, 2.57, -9.32], [-6.491, 0.604, -9.284], [-9.718, 2.57, -9.3], [-9.702, 0.606, -9.254], [-3.242, 3.268, -7.565], [-3.24, 5.246, -7.483], [-6.484, 3.227, -7.457], [-9.707, 3.226, -7.438], [-6.468, 5.201, -7.418], [-0.01, 5.198, -7.397], [-4.827, 2.624, -6.567], [-1.655, 2.624, -6.566], [-4.847, 0.642, -6.532], [-1.637, 0.643, -6.527], [-8.092, 0.617, -6.512], [-8.092, 2.591, -6.515], [-4.856, 0.004, -4.666], [-4.855, 3.248, -4.689], [-1.623, 0.003, -4.662], [-1.624, 3.248, -4.687], [-8.096, -0.004, -4.647], [-8.096, 3.247, -4.659], [-6.478, 2.62, -3.74], [-6.478, 0.64, -3.74], [-3.239, 2.62, -3.74], [-3.239, 0.64, -3.74], [0.0, 2.62, -3.74], [0.0, 0.64, -3.74], [-3.239, 0.008, -1.87], [-3.239, 3.253, -1.87], [0.0, 0.008, -1.87], [0.0, 3.253, -1.87], [-6.478, 0.008, -1.87], [-6.478, 3.253, -1.87], [-4.858, 2.62, -0.935], [-4.858, 0.64, -0.935], [-1.619, 2.62, -0.935], [-1.619, 0.64, -0.935], [-8.097, 2.62, -0.935], [-8.097, 0.64, -0.935], [-1.619, 0.008, 0.935], [-1.619, 3.253, 0.935], [-8.097, 0.008, 0.935], [-8.097, 3.253, 0.935], [-4.858, 0.008, 0.935], [-4.858, 3.253, 0.935], [-3.239, 2.62, 1.87], [-3.239, 0.64, 1.87], [0.0, 2.62, 1.87], [0.0, 0.64, 1.87], [-6.478, 2.62, 1.87], [-6.478, 0.64, 1.87], [0.0, 0.008, 3.74], [0.0, 3.253, 3.74], [-6.478, 0.008, 3.74], [-6.478, 3.253, 3.74], [-3.239, 0.008, 3.74], [-3.239, 3.253, 3.74], [-1.618, 2.611, 4.652], [-1.619, 0.635, 4.659], [-8.095, 2.617, 4.665], [-8.093, 0.636, 4.686], [-4.861, 2.617, 4.662], [-4.862, 0.636, 4.682], [-1.619, 5.206, 6.515], [-4.897, 5.236, 6.556], [-8.069, 5.236, 6.563], [-8.094, 3.255, 6.531], [-4.877, 3.255, 6.528], [-1.617, 3.231, 6.52], [-3.251, 2.592, 7.408], [-9.709, 2.588, 7.431], [-3.238, 0.619, 7.436], [-9.726, 0.614, 7.45], [-6.486, 2.633, 7.477], [-6.479, 0.655, 7.553], [-3.257, 5.188, 9.288], [-3.238, 3.225, 9.27], [-0.014, 3.212, 9.3], [-9.698, 5.179, 9.31], [-6.499, 3.351, 9.316], [-6.496, 0.102, 9.5], [-1.633, 2.555, 10.182], [-4.77, 0.765, 10.218], [-1.628, 0.519, 10.222], [-4.892, 2.741, 10.251], [-8.091, 2.705, 10.303], [-8.198, 0.74, 10.233], [-1.75, 5.092, 12.239], [-4.246, 0.918, 12.36], [-8.987, 1.024, 12.477], [-6.581, 2.36, 12.538], [-8.983, 3.662, 12.575], [-4.152, 3.557, 12.558], [-6.629, 4.956, 12.638], [-1.742, 2.459, 12.672], [-3.135, 5.144, 14.662], [-0.768, 3.809, 14.836], [-0.683, 1.178, 14.792], [-8.047, 5.102, 14.87], [-5.584, 1.169, 14.843], [-3.206, 2.505, 14.875], [-8.027, 2.494, 14.905], [-5.6, 3.787, 14.893], [-4.736, 2.524, 17.154], [-9.595, 5.131, 17.117], [-7.148, 1.21, 17.154], [-2.324, 3.841, 17.103], [-7.165, 3.826, 17.171], [-2.29, 1.221, 17.083], [-4.698, 5.14, 17.115], [-9.609, 2.52, 17.158], [-6.339, 2.524, 19.467], [-1.495, 5.126, 19.393], [-6.331, 5.138, 19.44], [-1.5, 2.506, 19.423], [-3.925, 1.227, 19.429], [-8.771, 3.828, 19.428], [-3.909, 3.84, 19.44], [-8.767, 1.216, 19.425], [-3.107, 5.139, 21.729], [-7.957, 2.516, 21.739], [-5.52, 3.838, 21.756], [-0.683, 1.197, 21.705], [-5.518, 1.228, 21.769], [-0.69, 3.81, 21.683], [-3.101, 2.529, 21.758], [-7.954, 5.13, 21.696]]}}], "notes_on_the_results": {"notes": ["the search could add or remove atoms at the chemical potentials given, as if from a reservoir, and the interface energy includes what that gained; had the two crystals been their only source, with pure elements left over, the same cells would give 1.66 J/m², or less if those elements reacted in turn"]}, "run_times": ["structure search with the learned potential PET-MAD (152 atoms): 582 s on 16 vCPUs (AMD EPYC).", "r²SCAN relaxation in our DFT code (152 atoms): 610 s on 16 vCPUs (Intel Xeon).", "r²SCAN single point in our DFT code (152 atoms): 1,702 s on 16 vCPUs (Intel Xeon)."]}